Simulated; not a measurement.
{"formula": "KSi2P3", "space_group": "C2/c", "property": "relaxed structure and ground state", "method": {"name": "r²SCAN+rVV10", "program": "dft", "in_general": "The crystal is relaxed with density functional theory in a plane-wave PAW code, using r²SCAN+rVV10, with spin. That is r²SCAN, a meta-GGA functional, with the nonlocal rVV10 term for dispersion forces. DFT starts from a learned potential's guess (PET-MAD or PET-OMat) where that lies near the starting structure, and from the starting structure too where the guess goes far. A few collinear magnetic orders are tried wherever a moment survives, and the relaxation keeps the starting symmetry unless such an order lowers it. All this is at 0 K, for perfectly ordered crystals, without zero-point energy, spin–orbit coupling or a Hubbard U."}, "structure": {"cell": {"a": 10.137, "b": 10.136, "c": 20.989, "beta": 96.91}, "sites": [["K", "8f", 0.0796, 0.188, 0.0683], ["K", "8f", 0.1699, 0.4375, 0.4315], ["Si", "4e", 0, 0.0612, 0.25], ["Si", "4e", 0, 0.5645, 0.25], ["Si", "8f", 0.0311, 0.1872, 0.8748], ["Si", "8f", 0.219, 0.4372, 0.6256], ["Si", "8f", 0.2483, 0.1872, 0.75], ["P", "8f", 0.0784, 0.3125, 0.5623], ["P", "8f", 0.1014, 0.4305, 0.1843], ["P", "8f", 0.1159, 0.0546, 0.6833], ["P", "8f", 0.1341, 0.1951, 0.3157], ["P", "8f", 0.1492, 0.3197, 0.8167], ["P", "8f", 0.1721, 0.062, 0.9377]], "relaxed_in": "r²SCAN+rVV10", "starting_structure": "a measured one from the Crystallography Open Database", "before_relaxation": {"space_group": "C2/c", "cell": {"a": 10.133, "b": 10.138, "c": 21.118, "beta": 96.88}, "sites": [["K", "8f", 0.079, 0.1879, 0.067], ["K", "8f", 0.1706, 0.4373, 0.433], ["Si", "4e", 0, 0.061, 0.25], ["Si", "4e", 0, 0.564, 0.25], ["Si", "8f", 0.031, 0.1875, 0.8736], ["Si", "8f", 0.2192, 0.4375, 0.6266], ["Si", "8f", 0.2484, 0.1877, 0.75], ["P", "8f", 0.0787, 0.3125, 0.5639], ["P", "8f", 0.1013, 0.4301, 0.1847], ["P", "8f", 0.1156, 0.0556, 0.6838], ["P", "8f", 0.134, 0.1953, 0.3153], ["P", "8f", 0.1488, 0.3195, 0.8164], ["P", "8f", 0.1718, 0.0623, 0.9361]]}}, "values": {"volume_Å3_per_atom": 22.3, "density_g_per_cm3": 2.34, "formation_energy_eV_per_atom": -0.442, "cohesive_energy_eV_per_atom": 3.97, "band_gap_eV": 1.2, "least_direct_gap_eV": 1.29, "magnetic_order": "none"}, "measured": ["Measured at an unlisted temperature: a = 10.133 Å, b = 10.138 Å, c = 21.118 Å and β = 96.88° (Feng et al., Journal of Solid State Chemistry, 2013; COD 1562574). The relaxed volume is 0.6% smaller. In the measured cell, the relaxed fractional coordinates put every atom within 0.04 Å of its measured place."], "notes_on_the_results": {"notes": ["Relaxed KSi₂P₃: space group C2/c, 48 atoms in the primitive cell, 22.30 Å³ per atom, 2.34 g/cm³", "Neighbours: K1 and K2 have 8 P at 3.26 to 3.59 Å and 2 K at 3.58 to 3.59 Å. Si1, Si2, Si4 and Si5 have 4 P at 2.22 to 2.27 Å [SiP₄ tetrahedron, angles 105 to 117°]. Si3 has 4 P (2 at 2.22 and 2 at 2.25 Å) [SiP₄ tetrahedron, angles 108 to 115°]. P1 and P6 have 2 Si at 2.22 Å (107° apart) and 4 K at 3.26 to 3.59 Å. P2, P3, P4 and P5 have 3 Si at 2.25 to 2.27 Å and 2 K at 3.43 to 3.45 Å. The shortest Si–Si distance is 3.56 Å.", "Formation energy: −0.442 eV per atom, from bcc K (space group Im-3m), Si (space group Fd-3m) and black P (space group Cmce; measured enthalpies usually start from red P or else from white P, which lies higher).", "Magnetism: no moments survive from a start with parallel spins.", "Band gap (r²SCAN+rVV10): 1.20 eV, indirect, from a point near k = (0.23, 0.25, −0.46) to Γ. At their nearest, the two edges' k-points lie 0.24 Å⁻¹ apart. The least direct gap is 1.29 eV, at Γ. Here k is in the reciprocal axes of the conventional cell."]}, "run_times": {"this_calculation": ["The learned potential PET-MAD, first guess at the structure, which DFT may not use (48 atoms): 13 s on 4 vCPUs (AMD EPYC).", "r²SCAN+rVV10 single point, 2 runs (48 atoms): 17 s (15 k-points, spin-polarised) and 18 s (48 k-points) on 16 vCPUs (AMD EPYC).", "r²SCAN+rVV10 relaxation (48 atoms, 15 k-points, 6 steps): 18 s on 16 vCPUs (AMD EPYC).", "r²SCAN+rVV10 single point with band energies, 3 runs (48 atoms, 15 k-points): from 16 s (bands at 10 k-points) to 52 s (bands at 35 k-points) on 16 vCPUs, summing to 99 s.", "Together these used 41 vCPU-minutes."]}}